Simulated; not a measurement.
{"property": "adsorption energy beyond DFT", "adsorbate": "AlMe2Cl", "adsorbate_name": "chlorodimethylaluminium", "adsorbate_formula": "C2H6AlCl", "surface": "Ru(0001), with a full layer of H in fcc hollows", "series": ["Adsorption of the methylaluminium chlorides on Ru(0001), with a full layer of H in fcc hollows, changing the number of Cl", "Adsorption of compounds of Al on Ru(0001), with a full layer of H in fcc hollows, changing the ligands", "Adsorption of AlMe2Cl on Ru(0001), changing how the surface is ended"], "definition": "The energy of the slab with one adsorbate, less those of the relaxed clean slab and the free adsorbate, so that a negative one means binding. It has no zero-point, thermal or spin–orbit term.", "slab": "The slab was cut from the bulk crystal, with 4 atomic layers. The lowest 2 are held at the bulk's places. Its cell has 64 Ru and 16 H, and one adsorbate on one side, which is 0.99 per nm².", "structures": "A value beyond DFT is from single points in our DFT code on r²SCAN+rVV10's lattice and structures, and not at its own minimum. The structure with the adsorbate is the lowest found in which it stays whole, from poses that learned potentials proposed. No atom of it is within bonding distance of the surface, and it has no ordinary hydrogen bond.", "methods": {"RPA": "Exact exchange and the RPA's correlation on PBEsol's orbitals, with PAW, cutoffs of 570 eV for the orbitals and 200 eV for the response, and our DFT code's own corrections for that cutoff and for the mesh. It takes the whole slab, without spin, in a cell 24 Å high, with a shifted 2×2 mesh, and the free adsorbate in a box. The slab has Fermi–Dirac smearing of 0.1 eV.", "the functionals": "Plane-wave PAW DFT in our DFT code, with a dipole correction and Gaussian smearing of 0.2 eV, extrapolated to none. r²SCAN+rVV10 relaxed the slabs at a cutoff of 570 eV with a shifted 2×2 mesh, and their energies are single points with a shifted 3×3 mesh. rev-vdW-DF2 and vdW-DF2 each relaxed the lowest structure and its references again, with no search of its own (so a looser form may be lower in it) and with the slab scaled to its own lattice, at 510 eV (570 for vdW-DF2). VASP 6.6.1 repeated the main single points at 600 eV, from two starts of the spins and with a free moment. Its slabs had real-space projectors, and each of their starts began with a rough run in RPBE. The free adsorbate is in a box, at Γ with 0.01 eV of smearing, relaxed from a conformer that the learned potential OrbMol chose. Our DFT code's cutoffs are the middle of a smooth edge, and its single points have its search for lower electronic states. The slab's runs have no spin."}, "known_errors": {"beyond DFT": "This sort of face and adsorbate is unchecked against measurements. Against 16 measured energies of NH₃ and small organic molecules on Cu, Ag, Au and Pt, RPA erred by 0.12 eV (18%) on average, and missed our marks for changes between like cases; r²SCAN+rVV10 erred by 0.22 eV (31%) in the same cases. In tests of convergence alone, a finer mesh or a higher response cutoff moved the RPA by 0.01 eV (1%) on average.", "the functionals": "This sort of face wasn't checked against measurements. On others r²SCAN+rVV10 mostly bound small adsorbates too strongly, with mean errors of 23% for atoms, radicals and CO on bare metals, 31% for other molecules there and 41% on bare conducting compounds. Against the RPA on its own structures, on Cu, Ru, Mo and TiN, r²SCAN+rVV10 bound molecules more strongly by 0.42 eV on average (44%, in 38 cases), and atoms and radicals by 0.45 eV (12%, in 17). rev-vdW-DF2 did so by 21% and 13%. In 70 random cases, two searches that were at least as thorough as this one differed by over 0.05 eV in five (by up to 1.2 eV, or about 50%), and in a sixth only one of them found a minimum with the molecule whole. So a lower structure is missed in a few per cent or more. In 25 cases, 1.3 to 2 times the area moved the energy by 0.02 eV on average (1%), and 0.19 at most. On ten metallic faces two more held layers moved CO's and O's energies by 0.06 eV on average (2%), and by 0.13 at most."}, "notes": ["The energies count from a single molecule, but its vapour can be largely dimers or larger clusters, from which it would bind less strongly."], "adsorption_energy_eV": {"RPA": -0.39, "r²SCAN+rVV10": -0.6, "rev-vdW-DF2": -0.5, "vdW-DF2": -0.46}, "agreement": "All the methods agree on the sign.", "structure": {"about": "In Å, from the slab's nearest atom, with z along the outward normal.", "cell_ang": [[10.788, 0.0, 0.0], [-5.394, 9.343, 0.0], [0.0, 0.0, 28.0]], "adsorbate": ["Al -0.82 -2.02 2.45", "C 0.41 -0.55 2.74", "H 0.56 -0.45 3.82", "H 0.03 0.41 2.38", "H 1.40 -0.71 2.29", "C -0.39 -3.89 2.75", "H 0.61 -4.15 2.39", "H -1.10 -4.58 2.31", "H -0.40 -4.07 3.83", "Cl -2.90 -1.52 2.60"], "nearest_atoms_of_the_slab": ["H 0.00 0.00 0.00", "H -1.28 -2.33 0.05", "H 0.01 -4.68 0.00", "H 2.71 0.01 0.02", "H 1.35 -2.32 0.02", "H -2.69 -4.66 0.02", "H -4.07 -2.34 0.01", "H -2.69 0.05 0.01", "H 2.70 -4.66 0.02", "H 1.35 2.35 0.03", "H -1.34 -7.00 0.02", "H -1.34 2.34 0.02", "Ru -1.35 -3.88 -1.02", "Ru 1.36 -3.88 -1.02", "Ru 0.00 -1.55 -1.00", "Ru -2.70 -1.55 -1.01", "Ru 1.35 0.79 -1.02", "Ru 2.71 -1.55 -1.02", "Ru -1.35 0.79 -1.02", "H 1.35 -6.99 0.02", "H 4.05 -2.33 0.03", "Ru 0.00 -6.22 -1.02", "H -5.38 0.01 0.02"]}, "run_times": ["the RPA on PBEsol's orbitals, in our DFT code (90 atoms): 222 s on one H100.", "the RPA on PBEsol's orbitals, in our DFT code (80 atoms): 182 s on one H200.", "the RPA on PBEsol's orbitals, for the free adsorbate, in our DFT code (10 atoms): 28 s on one H100."]}